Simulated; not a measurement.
{"formula": "AgZn2GaO4", "space_group": "I-42m", "property": "point defect", "of": {"defect": "Zn on Ga's site"}, "method": {"name": "HSE06 supercell at one k-point, with the atoms held where r²SCAN left them after a search in PBEsol, and corrected for its size", "program": "VASP 6.6.1, with our DFT code for the band gap and the permittivities, and pydefect 0.10.1 for the correction"}, "notes": ["Charges from +1 to −1 were calculated, in a supercell of 64 atoms whose images lie 9.7 Å apart. There, at one mean-value k-point, away from Γ, VASP relaxed eleven defect structures with PBEsol, and then, with r²SCAN, the best at each charge that the defect held. A relaxation stops, often at its first step in the second functional, once it is predicted to gain under 4 meV more in the first or 8 meV in the second, and that gain is counted. One that runs out of steps may have up to 50 meV left. The size correction (after Kumagai and Oba) uses a static permittivity of 9.4 to 10.9 by axis.", "Each charge's spin was chosen at a k-point that splits degenerate levels, and in PBEsol unless another came close there, so a higher one may be the true one. Only the nearest neighbours are listed, so longer bonds may be left out.", "The remaining notes are on the crystal's structure and ground state.", "r²SCAN puts Cu's and Ag's filled d levels too high, so such a compound's gap is typically 0.8 to 1.5 eV too narrow, and can close."], "caution": "Some of these results are doubtful; see the notes after them.", "values": {"host_band_gap_eV": 1.65, "stable_charges": [0, -1], "further_charges_may_be_stable": true, "transition_levels": [{"charges": "0/-1", "above_valence_band_eV": null, "below_conduction_band_eV": null}]}, "structure": {"cell": {"a": 4.84, "c": 8.588}, "sites": [["Ag", "2a", 0, 0, 0], ["Zn", "4d", 0, 0.5, 0.25], ["Ga", "2b", 0, 0, 0.5], ["O", "8i", 0.2091, 0.2091, 0.3637]], "relaxed_in": "r²SCAN", "starting_structure": "a calculated one from the Alexandria database"}, "ground_state": {"method": "r²SCAN", "program": "our DFT code", "energy_above_hull_meV_per_atom": 79, "magnetic_order": "none"}, "notes_on_the_results": {"notes": ["VASP then ran HSE06 on four of the defect's structures and on the perfect cell, with the atoms held. Those are the states that were stable in r²SCAN or might become so, and the hybrid hasn't tested any other charge. The valence-band top is the perfect cell's highest level, moved by r²SCAN's step from its k-point to the true top, and the gap of 1.6 eV is HSE06's by our DFT code.", "A charge of +1 isn't counted, since its last carriers may belong to the host, and stay near the defect only in so small a cell. But it may be a real state of the defect.", "As the Fermi level rises through the gap, the defect's charge seems to go from +1 to 0, then −1. (+1/0) isn't settled: at a charge of 0, the study in r²SCAN, with self-interaction taken out, traps its hole, and the hybrid binds it less than that study does, and by under 0.6 eV if at all, on a structure from that study. The charge of +1 may not be stable at all, since the state at a charge of 0 may lie lower. (0/−1) isn't settled: at a charge of 0, the study in r²SCAN, with self-interaction taken out, traps its hole, and the hybrid binds it less than that study does, and by under 0.6 eV if at all, on a structure from that study. Whatever that state's energy, the charges +1 and −1 cross 0.43 eV above the valence-band top and 1.21 eV below the conduction-band bottom, so the acceptor level is at least that deep.", "Counting from the valence-band top, the study from r²SCAN's energies, in the same gap, has (0/−1) at 1.06 eV.", "At a charge of −1, it has 4 O at 1.95 Å, where Ga had 4 O at 1.85 Å. At a charge of +1, with two unpaired electrons and 47% of the atoms' spin on two Ag and one O, it has 4 O at 1.94 Å, where Ga had 4 O at 1.85 Å.", "These further numbers aren't settled. A state at a charge of 0 isn't counted, since a carrier is bound less than in r²SCAN with its self-interaction taken out. If it is counted, then by HSE06's own states, at +1, 0 and −1, (+1/0) lies 0.27 eV above the valence-band top, and (0/−1) lies 0.59 eV above the valence-band top."], "on_the_method": {"known_error": "This sort of defect wasn't checked systematically, but donors' levels deeper than 0.1 eV were 0.3 eV from measured ones on average, and anion vacancies' 0.5 eV."}}, "run_times": {"this_property": ["Our DFT code, r²SCAN single point (8 atoms, 5×5×5 k-mesh): 4 s on 4 vCPUs (AMD EPYC 9R45).", "Our DFT code, HSE06 single point (8 atoms, 6×6×6 k-mesh): 22 s on 16 vCPUs (AMD EPYC).", "Our DFT code, r²SCAN single point with band energies (8 atoms, 6×6×6 k-mesh, bands at 4 k-points): 7 s on 4 vCPUs (AMD EPYC).", "Our DFT code, r²SCAN DFPT Γ-point phonons, permittivity and Born charges with their ground state (8 atoms, 432 k-points, 12×12×12 k-mesh for the density and further k-points of its own for the field's response): 2.1 min on 16 vCPUs (AMD EPYC).", "pydefect, finite-size charge corrections, 16 runs: 2 to 3 s each on 4 vCPUs, summing to 36 s.", "Its runs, timed or not, include those on the perfect crystal, and the semilocal search for the defect's structures."]}}